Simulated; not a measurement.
{"series": "Core levels after adsorption of SiMe3(OMe) on bare oxides", "what_changes": "the oxide", "about": "These values are gathered from the members' own records, and the series may have further members that aren't given here. A pair of members is compared in the methods that have both. The methods disagree on it if two put it in opposite orders, each by more than any stated margin, and it's otherwise too close to tell if one is within that margin. Signs are counted likewise. A percentage is null where the mean size is within the margin. Agreement between methods doesn't show that they're right.", "quantities": [{"quantity": "Si 2p3/2 binding energy from the clean face's vacuum level, in eV", "methods_and_checks": ["Plane-wave PAW DFT in VASP 6.6.1, as the difference of total energies with and without a core hole, corrected on a surface for the hole's periodic images. Each functional takes the same structure, which r²SCAN+rVV10 in our DFT code relaxed, mostly from a learned potential's proposal. Each element's binding energies are tied to one measured line, so the functionals' agreement on their size shows little, and it's their changes between members that test them. The runs have a frozen core, and on our test molecules r²SCAN's 2p shifts of Al, Si, P and S were on average 6 to 7% larger than all-electron PySCF's, by up to 0.6 eV, and some metals' were off by as large a share or more. A small shift whose initial- and final-state parts nearly cancel can be off by a larger one. A member with unlike atoms of an element gives the sort that its note names. Unless the quantity names an element, that atom can be of another element from one member to the next, as the one that binds comes first. Outside metals each face has its own zero, its vacuum level, so a change of binding energy between faces includes that of their potentials, and spectra wouldn't show it as it stands. Members can differ in their site and coverage, and their own records have the known errors."], "members": [{"member": "bare α-Al₂O₃(0001)", "note": "2p3/2 of Si in SiMe3(OMe), bonded to O and 3 C; its sort is unchecked against measurements", "r²SCAN": 106.78, "HSE06": 106.82, "PBEsol": 106.73}, {"member": "bare anatase TiO₂(101)", "note": "2p3/2 of Si in SiMe3(OMe), bonded to O and 3 C; its sort is unchecked against measurements", "r²SCAN": 106.72, "HSE06": 106.8, "PBEsol": 106.63}, {"member": "bare monoclinic ZrO₂(-111)", "note": "2p3/2 of Si in SiMe3(OMe), bonded to O and 3 C; its sort is unchecked against measurements", "r²SCAN": 106.67, "HSE06": 106.71, "PBEsol": 106.6}, {"member": "bare monoclinic HfO₂(-111)", "note": "2p3/2 of Si in SiMe3(OMe), bonded to O and 3 C; its sort is unchecked against measurements", "r²SCAN": 106.81, "HSE06": 106.84, "PBEsol": 106.74}], "agreement": {"margin": 0.1, "all methods": {"on_each_member's_sign": {"agree": 4, "disagree": 0}, "on_each_pair's_order": {"agree": 2, "disagree": 0, "too_close_to_tell": 4}}, "HSE06 against r²SCAN": {"on_each_member's_sign": {"agree": 4, "disagree": 0}, "on_each_pair's_order": {"agree": 2, "disagree": 0, "too_close_to_tell": 4}, "mean_difference": 0.0475, "mean_absolute_difference_as_percent_of_the_mean_size": 0.0, "mean_absolute_difference_in_changes_between_members_as_percent_of_their_mean_size": null}, "PBEsol against r²SCAN": {"on_each_member's_sign": {"agree": 4, "disagree": 0}, "on_each_pair's_order": {"agree": 2, "disagree": 0, "too_close_to_tell": 4}, "mean_difference": -0.07, "mean_absolute_difference_as_percent_of_the_mean_size": 0.1, "mean_absolute_difference_in_changes_between_members_as_percent_of_their_mean_size": null}}}, {"quantity": "shift from free SiMe3(OMe)'s Si bonded to O and 3 C, in eV", "methods_and_checks": ["Plane-wave PAW DFT in VASP 6.6.1, as the difference of total energies with and without a core hole, corrected on a surface for the hole's periodic images. Each functional takes the same structure, which r²SCAN+rVV10 in our DFT code relaxed, mostly from a learned potential's proposal. Each element's binding energies are tied to one measured line, so the functionals' agreement on their size shows little, and it's their changes between members that test them. The runs have a frozen core, and on our test molecules r²SCAN's 2p shifts of Al, Si, P and S were on average 6 to 7% larger than all-electron PySCF's, by up to 0.6 eV, and some metals' were off by as large a share or more. A small shift whose initial- and final-state parts nearly cancel can be off by a larger one. A member with unlike atoms of an element gives the sort that its note names. Unless the quantity names an element, that atom can be of another element from one member to the next, as the one that binds comes first. Outside metals each face has its own zero, its vacuum level, so a change of binding energy between faces includes that of their potentials, and spectra wouldn't show it as it stands. Members can differ in their site and coverage, and their own records have the known errors."], "members": [{"member": "bare α-Al₂O₃(0001)", "note": "2p3/2 of Si in SiMe3(OMe), bonded to O and 3 C; counted from free SiMe3(OMe)'s Si bonded to O and 3 C; its sort is unchecked against measurements", "r²SCAN": 0.47, "HSE06": 0.48, "PBEsol": 0.42}, {"member": "bare anatase TiO₂(101)", "note": "2p3/2 of Si in SiMe3(OMe), bonded to O and 3 C; counted from free SiMe3(OMe)'s Si bonded to O and 3 C; its sort is unchecked against measurements", "r²SCAN": 0.41, "HSE06": 0.45, "PBEsol": 0.33}, {"member": "bare monoclinic ZrO₂(-111)", "note": "2p3/2 of Si in SiMe3(OMe), bonded to O and 3 C; counted from free SiMe3(OMe)'s Si bonded to O and 3 C; its sort is unchecked against measurements", "r²SCAN": 0.35, "HSE06": 0.37, "PBEsol": 0.3}, {"member": "bare monoclinic HfO₂(-111)", "note": "2p3/2 of Si in SiMe3(OMe), bonded to O and 3 C; counted from free SiMe3(OMe)'s Si bonded to O and 3 C; its sort is unchecked against measurements", "r²SCAN": 0.49, "HSE06": 0.5, "PBEsol": 0.43}], "agreement": {"margin": 0.1, "all methods": {"on_each_member's_sign": {"agree": 4, "disagree": 0}, "on_each_pair's_order": {"agree": 2, "disagree": 0, "too_close_to_tell": 4}}, "HSE06 against r²SCAN": {"on_each_member's_sign": {"agree": 4, "disagree": 0}, "on_each_pair's_order": {"agree": 2, "disagree": 0, "too_close_to_tell": 4}, "mean_difference": 0.02, "mean_absolute_difference_as_percent_of_the_mean_size": 4.7, "mean_absolute_difference_in_changes_between_members_as_percent_of_their_mean_size": null}, "PBEsol against r²SCAN": {"on_each_member's_sign": {"agree": 4, "disagree": 0}, "on_each_pair's_order": {"agree": 2, "disagree": 0, "too_close_to_tell": 4}, "mean_difference": -0.06, "mean_absolute_difference_as_percent_of_the_mean_size": 14.0, "mean_absolute_difference_in_changes_between_members_as_percent_of_their_mean_size": null}}}, {"quantity": "O 1s binding energy from the clean face's vacuum level, in eV", "methods_and_checks": ["Plane-wave PAW DFT in VASP 6.6.1, as the difference of total energies with and without a core hole, corrected on a surface for the hole's periodic images. Each functional takes the same structure, which r²SCAN+rVV10 in our DFT code relaxed, mostly from a learned potential's proposal. Each element's binding energies are tied to one measured line, so the functionals' agreement on their size shows little, and it's their changes between members that test them. The runs have a frozen core, and on our test molecules r²SCAN's 2p shifts of Al, Si, P and S were on average 6 to 7% larger than all-electron PySCF's, by up to 0.6 eV, and some metals' were off by as large a share or more. A small shift whose initial- and final-state parts nearly cancel can be off by a larger one. A member with unlike atoms of an element gives the sort that its note names. Unless the quantity names an element, that atom can be of another element from one member to the next, as the one that binds comes first. Outside metals each face has its own zero, its vacuum level, so a change of binding energy between faces includes that of their potentials, and spectra wouldn't show it as it stands. Members can differ in their site and coverage, and their own records have the known errors."], "members": [{"member": "bare α-Al₂O₃(0001)", "note": "1s of O in SiMe3(OMe), bonded to C and Si, and to Al of the surface; its sort is unchecked against measurements", "r²SCAN": 538.87, "HSE06": 538.84, "PBEsol": 538.91}, {"member": "bare anatase TiO₂(101)", "note": "1s of O in SiMe3(OMe), bonded to C and Si, and to Ti of the surface; its sort is unchecked against measurements", "r²SCAN": 538.13, "HSE06": 538.16, "PBEsol": 538.13}, {"member": "bare monoclinic ZrO₂(-111)", "note": "1s of O in SiMe3(OMe), bonded to C and Si, and to Zr of the surface; its sort is unchecked against measurements", "r²SCAN": 538.11, "HSE06": 538.1, "PBEsol": 538.15}, {"member": "bare monoclinic HfO₂(-111)", "note": "1s of O in SiMe3(OMe), bonded to C and Si, and to Hf of the surface; its sort is unchecked against measurements", "r²SCAN": 538.28, "HSE06": 538.27, "PBEsol": 538.32}], "agreement": {"margin": 0.1, "all methods": {"on_each_member's_sign": {"agree": 4, "disagree": 0}, "on_each_pair's_order": {"agree": 5, "disagree": 0, "too_close_to_tell": 1}}, "HSE06 against r²SCAN": {"on_each_member's_sign": {"agree": 4, "disagree": 0}, "on_each_pair's_order": {"agree": 5, "disagree": 0, "too_close_to_tell": 1}, "mean_difference": -0.005, "mean_absolute_difference_as_percent_of_the_mean_size": 0.0, "mean_absolute_difference_in_changes_between_members_as_percent_of_their_mean_size": 7.4}, "PBEsol against r²SCAN": {"on_each_member's_sign": {"agree": 4, "disagree": 0}, "on_each_pair's_order": {"agree": 5, "disagree": 0, "too_close_to_tell": 1}, "mean_difference": 0.03, "mean_absolute_difference_as_percent_of_the_mean_size": 0.0, "mean_absolute_difference_in_changes_between_members_as_percent_of_their_mean_size": 4.9}}}, {"quantity": "shift from free SiMe3(OMe)'s O bonded to C and Si, in eV", "methods_and_checks": ["Plane-wave PAW DFT in VASP 6.6.1, as the difference of total energies with and without a core hole, corrected on a surface for the hole's periodic images. Each functional takes the same structure, which r²SCAN+rVV10 in our DFT code relaxed, mostly from a learned potential's proposal. Each element's binding energies are tied to one measured line, so the functionals' agreement on their size shows little, and it's their changes between members that test them. The runs have a frozen core, and on our test molecules r²SCAN's 2p shifts of Al, Si, P and S were on average 6 to 7% larger than all-electron PySCF's, by up to 0.6 eV, and some metals' were off by as large a share or more. A small shift whose initial- and final-state parts nearly cancel can be off by a larger one. A member with unlike atoms of an element gives the sort that its note names. Unless the quantity names an element, that atom can be of another element from one member to the next, as the one that binds comes first. Outside metals each face has its own zero, its vacuum level, so a change of binding energy between faces includes that of their potentials, and spectra wouldn't show it as it stands. Members can differ in their site and coverage, and their own records have the known errors."], "members": [{"member": "bare α-Al₂O₃(0001)", "note": "1s of O in SiMe3(OMe), bonded to C and Si, and to Al of the surface; counted from free SiMe3(OMe)'s O bonded to C and Si; its sort is unchecked against measurements", "r²SCAN": 1.29, "HSE06": 1.29, "PBEsol": 1.23}, {"member": "bare anatase TiO₂(101)", "note": "1s of O in SiMe3(OMe), bonded to C and Si, and to Ti of the surface; counted from free SiMe3(OMe)'s O bonded to C and Si; its sort is unchecked against measurements", "r²SCAN": 0.55, "HSE06": 0.62, "PBEsol": 0.46}, {"member": "bare monoclinic ZrO₂(-111)", "note": "1s of O in SiMe3(OMe), bonded to C and Si, and to Zr of the surface; counted from free SiMe3(OMe)'s O bonded to C and Si; its sort is unchecked against measurements", "r²SCAN": 0.52, "HSE06": 0.55, "PBEsol": 0.47}, {"member": "bare monoclinic HfO₂(-111)", "note": "1s of O in SiMe3(OMe), bonded to C and Si, and to Hf of the surface; counted from free SiMe3(OMe)'s O bonded to C and Si; its sort is unchecked against measurements", "r²SCAN": 0.7, "HSE06": 0.72, "PBEsol": 0.64}], "agreement": {"margin": 0.1, "all methods": {"on_each_member's_sign": {"agree": 4, "disagree": 0}, "on_each_pair's_order": {"agree": 4, "disagree": 0, "too_close_to_tell": 2}}, "HSE06 against r²SCAN": {"on_each_member's_sign": {"agree": 4, "disagree": 0}, "on_each_pair's_order": {"agree": 4, "disagree": 0, "too_close_to_tell": 2}, "mean_difference": 0.03, "mean_absolute_difference_as_percent_of_the_mean_size": 3.9, "mean_absolute_difference_in_changes_between_members_as_percent_of_their_mean_size": 8.9}, "PBEsol against r²SCAN": {"on_each_member's_sign": {"agree": 4, "disagree": 0}, "on_each_pair's_order": {"agree": 5, "disagree": 0, "too_close_to_tell": 1}, "mean_difference": -0.065, "mean_absolute_difference_as_percent_of_the_mean_size": 8.5, "mean_absolute_difference_in_changes_between_members_as_percent_of_their_mean_size": 4.9}}}, {"quantity": "C 1s binding energy from the clean face's vacuum level, in eV", "methods_and_checks": ["Plane-wave PAW DFT in VASP 6.6.1, as the difference of total energies with and without a core hole, corrected on a surface for the hole's periodic images. Each functional takes the same structure, which r²SCAN+rVV10 in our DFT code relaxed, mostly from a learned potential's proposal. Each element's binding energies are tied to one measured line, so the functionals' agreement on their size shows little, and it's their changes between members that test them. The runs have a frozen core, and on our test molecules r²SCAN's 2p shifts of Al, Si, P and S were on average 6 to 7% larger than all-electron PySCF's, by up to 0.6 eV, and some metals' were off by as large a share or more. A small shift whose initial- and final-state parts nearly cancel can be off by a larger one. A member with unlike atoms of an element gives the sort that its note names. Unless the quantity names an element, that atom can be of another element from one member to the next, as the one that binds comes first. Outside metals each face has its own zero, its vacuum level, so a change of binding energy between faces includes that of their potentials, and spectra wouldn't show it as it stands. Members can differ in their site and coverage, and their own records have the known errors."], "members": [{"member": "bare α-Al₂O₃(0001)", "note": "1s of C in SiMe3(OMe), bonded to 3 H and O; its sort is unchecked against measurements", "r²SCAN": 292.21, "HSE06": 292.25, "PBEsol": 292.09}, {"member": "bare anatase TiO₂(101)", "note": "1s of C in SiMe3(OMe), bonded to 3 H and Si; its sort is unchecked against measurements", "r²SCAN": 290.03, "HSE06": 290.1, "PBEsol": 290.03}, {"member": "bare monoclinic ZrO₂(-111)", "note": "1s of C in SiMe3(OMe), bonded to 3 H and Si; its sort is unchecked against measurements", "r²SCAN": 290.07, "HSE06": 290.12, "PBEsol": 290.09}, {"member": "bare monoclinic HfO₂(-111)", "note": "1s of C in SiMe3(OMe), bonded to 3 H and Si; its sort is unchecked against measurements", "r²SCAN": 290.17, "HSE06": 290.21, "PBEsol": 290.19}]}, {"quantity": "shift from free SiMe3(OMe)'s C bonded to 3 H and O, in eV", "methods_and_checks": ["Plane-wave PAW DFT in VASP 6.6.1, as the difference of total energies with and without a core hole, corrected on a surface for the hole's periodic images. Each functional takes the same structure, which r²SCAN+rVV10 in our DFT code relaxed, mostly from a learned potential's proposal. Each element's binding energies are tied to one measured line, so the functionals' agreement on their size shows little, and it's their changes between members that test them. The runs have a frozen core, and on our test molecules r²SCAN's 2p shifts of Al, Si, P and S were on average 6 to 7% larger than all-electron PySCF's, by up to 0.6 eV, and some metals' were off by as large a share or more. A small shift whose initial- and final-state parts nearly cancel can be off by a larger one. A member with unlike atoms of an element gives the sort that its note names. Unless the quantity names an element, that atom can be of another element from one member to the next, as the one that binds comes first. Outside metals each face has its own zero, its vacuum level, so a change of binding energy between faces includes that of their potentials, and spectra wouldn't show it as it stands. Members can differ in their site and coverage, and their own records have the known errors."], "members": [{"member": "bare α-Al₂O₃(0001)", "note": "1s of C in SiMe3(OMe), bonded to 3 H and O; counted from free SiMe3(OMe)'s C bonded to 3 H and O; its sort is unchecked against measurements", "r²SCAN": 0.08, "HSE06": 0.11, "PBEsol": 0.02}, {"member": "bare anatase TiO₂(101)", "note": "1s of C in SiMe3(OMe), bonded to 3 H and O; counted from free SiMe3(OMe)'s C bonded to 3 H and O; its sort is unchecked against measurements", "r²SCAN": -0.15, "HSE06": -0.09, "PBEsol": -0.23}, {"member": "bare monoclinic ZrO₂(-111)", "note": "1s of C in SiMe3(OMe), bonded to 3 H and O; counted from free SiMe3(OMe)'s C bonded to 3 H and O; its sort is unchecked against measurements", "r²SCAN": -0.23, "HSE06": -0.19, "PBEsol": -0.28}, {"member": "bare monoclinic HfO₂(-111)", "note": "1s of C in SiMe3(OMe), bonded to 3 H and O; counted from free SiMe3(OMe)'s C bonded to 3 H and O; its sort is unchecked against measurements", "r²SCAN": -0.12, "HSE06": -0.09, "PBEsol": -0.17}], "agreement": {"margin": 0.1, "all methods": {"on_each_member's_sign": {"agree": 1, "disagree": 0, "too_close_to_tell": 3}, "on_each_pair's_order": {"agree": 3, "disagree": 0, "too_close_to_tell": 3}}, "HSE06 against r²SCAN": {"on_each_member's_sign": {"agree": 1, "disagree": 0, "too_close_to_tell": 3}, "on_each_pair's_order": {"agree": 3, "disagree": 0, "too_close_to_tell": 3}, "mean_absolute_difference_as_percent_of_the_mean_size": 27.6, "mean_absolute_difference_in_changes_between_members_as_percent_of_their_mean_size": 10.4}, "PBEsol against r²SCAN": {"on_each_member's_sign": {"agree": 3, "disagree": 0, "too_close_to_tell": 1}, "on_each_pair's_order": {"agree": 4, "disagree": 0, "too_close_to_tell": 2}, "mean_difference": -0.06, "mean_absolute_difference_as_percent_of_the_mean_size": 41.4, "mean_absolute_difference_in_changes_between_members_as_percent_of_their_mean_size": 10.4}}}, {"quantity": "shift from free SiMe3(OMe)'s C bonded to 3 H and Si, in eV", "methods_and_checks": ["Plane-wave PAW DFT in VASP 6.6.1, as the difference of total energies with and without a core hole, corrected on a surface for the hole's periodic images. Each functional takes the same structure, which r²SCAN+rVV10 in our DFT code relaxed, mostly from a learned potential's proposal. Each element's binding energies are tied to one measured line, so the functionals' agreement on their size shows little, and it's their changes between members that test them. The runs have a frozen core, and on our test molecules r²SCAN's 2p shifts of Al, Si, P and S were on average 6 to 7% larger than all-electron PySCF's, by up to 0.6 eV, and some metals' were off by as large a share or more. A small shift whose initial- and final-state parts nearly cancel can be off by a larger one. A member with unlike atoms of an element gives the sort that its note names. Unless the quantity names an element, that atom can be of another element from one member to the next, as the one that binds comes first. Outside metals each face has its own zero, its vacuum level, so a change of binding energy between faces includes that of their potentials, and spectra wouldn't show it as it stands. Members can differ in their site and coverage, and their own records have the known errors."], "members": [{"member": "bare α-Al₂O₃(0001)", "note": "1s of C in SiMe3(OMe), bonded to 3 H and Si; the mean of 2 at -0.29 and 1 at 0.36 in r²SCAN; counted from free SiMe3(OMe)'s C bonded to 3 H and Si; its sort is unchecked against measurements", "r²SCAN": -0.07, "HSE06": -0.07, "PBEsol": -0.11}, {"member": "bare anatase TiO₂(101)", "note": "1s of C in SiMe3(OMe), bonded to 3 H and Si; counted from free SiMe3(OMe)'s C bonded to 3 H and Si; its sort is unchecked against measurements", "r²SCAN": 0.22, "HSE06": 0.26, "PBEsol": 0.16}, {"member": "bare monoclinic ZrO₂(-111)", "note": "1s of C in SiMe3(OMe), bonded to 3 H and Si; counted from free SiMe3(OMe)'s C bonded to 3 H and Si; its sort is unchecked against measurements", "r²SCAN": 0.26, "HSE06": 0.28, "PBEsol": 0.22}, {"member": "bare monoclinic HfO₂(-111)", "note": "1s of C in SiMe3(OMe), bonded to 3 H and Si; counted from free SiMe3(OMe)'s C bonded to 3 H and Si; its sort is unchecked against measurements", "r²SCAN": 0.36, "HSE06": 0.38, "PBEsol": 0.33}], "agreement": {"margin": 0.1, "all methods": {"on_each_member's_sign": {"agree": 3, "disagree": 0, "too_close_to_tell": 1}, "on_each_pair's_order": {"agree": 4, "disagree": 0, "too_close_to_tell": 2}}, "HSE06 against r²SCAN": {"on_each_member's_sign": {"agree": 3, "disagree": 0, "too_close_to_tell": 1}, "on_each_pair's_order": {"agree": 4, "disagree": 0, "too_close_to_tell": 2}, "mean_difference": 0.02, "mean_absolute_difference_as_percent_of_the_mean_size": 8.8, "mean_absolute_difference_in_changes_between_members_as_percent_of_their_mean_size": 9.0}, "PBEsol against r²SCAN": {"on_each_member's_sign": {"agree": 3, "disagree": 0, "too_close_to_tell": 1}, "on_each_pair's_order": {"agree": 4, "disagree": 0, "too_close_to_tell": 2}, "mean_difference": -0.0425, "mean_absolute_difference_as_percent_of_the_mean_size": 18.7, "mean_absolute_difference_in_changes_between_members_as_percent_of_their_mean_size": 6.8}}}, {"quantity": "shift from the substrate's own line, of a surface atom that the species has changed, in eV", "methods_and_checks": ["Plane-wave PAW DFT in VASP 6.6.1, as the difference of total energies with and without a core hole, corrected on a surface for the hole's periodic images. Each functional takes the same structure, which r²SCAN+rVV10 in our DFT code relaxed, mostly from a learned potential's proposal. Each element's binding energies are tied to one measured line, so the functionals' agreement on their size shows little, and it's their changes between members that test them. The runs have a frozen core, and on our test molecules r²SCAN's 2p shifts of Al, Si, P and S were on average 6 to 7% larger than all-electron PySCF's, by up to 0.6 eV, and some metals' were off by as large a share or more. A small shift whose initial- and final-state parts nearly cancel can be off by a larger one. A member with unlike atoms of an element gives the sort that its note names. Unless the quantity names an element, that atom can be of another element from one member to the next, as the one that binds comes first. Outside metals each face has its own zero, its vacuum level, so a change of binding energy between faces includes that of their potentials, and spectra wouldn't show it as it stands. Members can differ in their site and coverage, and their own records have the known errors."], "members": [{"member": "bare α-Al₂O₃(0001)", "note": "2p3/2 of surface Al bonded to 3 O, and to O of the species; its sort is unchecked against measurements", "r²SCAN": -0.25, "HSE06": -0.2, "PBEsol": -0.14}, {"member": "bare anatase TiO₂(101)", "note": "2p3/2 of surface Ti bonded to 5 O, and to O of the species; its own record has a doubt; its sort is unchecked against measurements. Its energy was slow to settle, probably as electrons drifted into a level that the hole pulls down, so every functional's value may include some or all of that transfer.", "PBEsol": 0.02}, {"member": "bare monoclinic ZrO₂(-111)", "note": "3d5/2 of surface Zr bonded to 6 O, and to O of the species; its sort is unchecked against measurements", "r²SCAN": 0.28, "HSE06": 0.31, "PBEsol": 0.25}, {"member": "bare monoclinic HfO₂(-111)", "note": "4f7/2 of surface Hf bonded to 6 O, and to O of the species; its sort is unchecked against measurements", "r²SCAN": 0.33, "HSE06": 0.36, "PBEsol": 0.31}]}]}